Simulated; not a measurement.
{"formula": "Ti2CS", "space_group": "P6_3/mmc", "property": "relaxed structure and ground state", "method": {"name": "rev-vdW-DF2", "program": "VASP 6.6.1", "in_general": "The crystal is relaxed with density functional theory in VASP, a plane-wave PAW code, using rev-vdW-DF2, a nonlocal van der Waals functional, with spin. DFT starts from a learned potential's guess (PET-MAD or PET-OMat) where that lies near the starting structure, and from the starting structure too where the guess goes far. A few collinear magnetic orders are tried wherever a moment survives, and the relaxation keeps the starting symmetry unless such an order lowers it. All this is at 0 K, for perfectly ordered crystals, without zero-point energy, spin–orbit coupling or a Hubbard U. VASP gives the energies, forces and stresses, and our own optimiser moves the atoms and the cell, with the stress corrected for the finite cutoff."}, "values": {"volume_Å3_per_atom": 12.34, "density_g_per_cm3": 4.7, "formation_energy_eV_per_atom": -1.382, "band_gap_eV": 0.0, "magnetic_order": "none"}, "structure": {"cell": {"a": 3.188, "c": 11.214}, "sites": [["Ti", "4f", "1/3", "2/3", 0.5994], ["C", "2a", 0, 0, 0], ["S", "2c", "1/3", "2/3", 0.25]], "relaxed_in": "rev-vdW-DF2", "starting_structure": "a measured one from the Crystallography Open Database", "before_relaxation": {"space_group": "P6_3/mmc", "cell": {"a": 3.21, "c": 11.2}, "sites": [["Ti", "4f", "1/3", "2/3", 0.599], ["C", "2a", 0, 0, 0], ["S", "2c", "1/3", "2/3", 0.25]]}}, "measured": ["Measured at an unlisted temperature: a = 3.210 Å and c = 11.200 Å (Wyckoff, Crystal Structures, volume 1, 1963; COD 9008971). The relaxed volume is 1.2% smaller. In the measured cell, the relaxed fractional coordinates put every atom within 0.01 Å of its measured place."], "notes_on_the_results": {"notes": ["Relaxed Ti₂CS: space group P6_3/mmc, 8 atoms in the primitive cell, 12.34 Å³ per atom, 4.70 g/cm³", "Neighbours: Ti has 3 C at 2.15 Å, 3 S at 2.50 Å and 10 Ti (3 at 2.89, 6 at 3.19 and 1 at 3.38 Å) [TiC₃S₃ octahedron, angles 79 to 96°]. C has 6 Ti at 2.15 Å. S has 6 Ti at 2.50 Å.", "Formation energy: −1.382 eV per atom, from ω-Ti (space group P6/mmm; rev-vdW-DF2 puts this form 11 meV per atom lower than hcp Ti), graphite (space group P6_3/mmc) and orthorhombic S₈ (space group Fddd).", "Magnetism: no moments. No lower state came from starting with parallel spins.", "Band gap (rev-vdW-DF2): none, so it is a metal. Its electrons could fill whole bands, but these overlap the next by at least 0.88 eV. The density of states at the Fermi level, averaged over about 0.1 eV, is 0.24 per eV per atom."]}, "run_times": {"this_calculation": ["VASP, rev-vdW-DF2 single point, 4 runs (8 atoms): from 36 s (300 k-points, light settings) to 85 s (588 k-points) on 16 vCPUs, summing to 3.6 min.", "The learned potential PET-OMat, finite-difference Hessian to precondition DFT's relaxation, 2 runs (8 atoms): 8 s each on 4 vCPUs.", "VASP, rev-vdW-DF2 relaxation, 2 runs (8 atoms): 2.1 min (243 k-points, 4 steps) and 3.0 min (588 k-points, 3 steps) on 16 vCPUs.", "VASP, rev-vdW-DF2 single point with band energies (8 atoms, 576 k-points, bands at 123 k-points): 2.0 min on 16 vCPUs (AMD EPYC).", "Together these used 2.9 vCPU-hours."]}}